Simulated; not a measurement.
{"material": "amorphous Al₆₀Mg₃₃Si₇ oxide", "nominal_atomic_percent": {"Al": 25.32, "Mg": 13.92, "O": 57.81, "Si": 2.95}, "how_its_cells_were_made": "The learned potential PET-MAD-S 1.6 cooled 6 melts of about 101 atoms (starting temperature 3000 to 3600 K) at 65 to 79 K/ps, with its pressure corrected to DFT's, to 45% of their starting temperature, and then to 300 K in a few ps. VASP, in r²SCAN+rVV10 without spin, then relaxed each glass's atoms and volume at 0 K. Springs kept the hot anions from pairing. So fast a quench leaves more disorder than a real glass has, and the composition may really crystallise or unmix.", "cell": "Number 3 of 6. One cell's values scatter about the glass's.", "atoms_in_the_cell": {"Al": 24, "Mg": 14, "O": 56, "Si": 3}, "structure": {"method": "A learned potential's quench, last relaxed in r²SCAN+rVV10 by our DFT code.", "cubic_cell_side_angstrom": 10.291, "positions_angstrom": {"Al": [[6.52, 2.66, 2.16], [0.4, 8.08, 9.46], [1.92, 2.74, 9.18], [5.54, 0.74, 4.18], [9.06, 3.08, 9.67], [10.03, 7.41, 4.53], [3.17, 4.58, 7.27], [4.38, 6.26, 5.17], [3.36, 4.55, 1.28], [3.63, 3.72, 4.2], [7.85, 0.08, 5.78], [4.21, 1.88, 1.15], [0.62, 9.92, 5.0], [5.12, 7.44, 1.2], [0.14, 0.67, 0.48], [0.32, 5.27, 8.22], [9.88, 1.62, 6.4], [2.13, 6.37, 3.1], [3.29, 9.55, 3.18], [7.18, 8.0, 4.67], [9.34, 2.98, 2.28], [1.81, 7.42, 6.75], [8.4, 8.14, 0.84], [0.46, 8.6, 2.03]], "Mg": [[8.63, 0.19, 3.07], [2.84, 1.54, 5.8], [5.77, 2.89, 6.09], [6.58, 5.22, 1.15], [7.69, 7.37, 7.77], [1.99, 1.86, 2.95], [7.79, 4.95, 4.15], [0.07, 5.47, 0.96], [3.39, 9.49, 0.43], [5.79, 3.81, 9.1], [4.78, 8.86, 6.42], [1.97, 0.01, 8.03], [0.54, 4.29, 4.88], [8.02, 0.09, 8.87]], "O": [[0.44, 6.35, 9.53], [5.46, 1.32, 2.49], [8.96, 4.05, 0.85], [5.7, 7.32, 7.5], [4.44, 9.73, 4.58], [0.56, 8.28, 5.85], [9.48, 4.07, 3.58], [7.72, 8.65, 6.26], [4.27, 4.59, 5.89], [3.02, 0.6, 1.84], [7.17, 9.63, 4.0], [0.37, 3.72, 9.09], [5.78, 7.04, 4.67], [8.03, 1.89, 2.44], [3.38, 7.43, 6.04], [4.12, 5.31, 8.53], [4.35, 8.72, 1.99], [5.77, 3.05, 0.6], [3.58, 3.22, 2.46], [10.05, 8.96, 3.64], [1.35, 1.12, 9.48], [4.52, 7.73, 9.81], [8.43, 6.79, 4.39], [8.84, 8.4, 9.34], [6.61, 4.26, 2.85], [6.44, 5.74, 9.42], [9.43, 0.74, 4.88], [3.08, 3.26, 0.07], [3.81, 0.2, 7.35], [2.03, 8.11, 2.79], [8.67, 0.78, 7.24], [9.21, 9.69, 1.36], [1.63, 5.62, 7.09], [9.75, 7.21, 1.53], [1.1, 0.74, 6.48], [4.65, 5.74, 1.27], [9.73, 3.4, 6.44], [6.9, 7.38, 1.28], [9.04, 5.67, 7.42], [1.99, 3.09, 4.61], [4.28, 0.8, 9.9], [5.29, 2.37, 7.93], [4.44, 2.23, 4.81], [0.37, 1.85, 1.84], [2.53, 2.99, 7.55], [9.03, 1.38, 9.93], [6.63, 1.27, 5.48], [2.01, 0.22, 4.14], [3.5, 5.55, 3.81], [6.21, 10.13, 8.35], [1.85, 5.38, 1.68], [0.89, 6.14, 4.32], [1.58, 8.4, 8.21], [7.22, 4.28, 5.96], [1.13, 9.18, 0.43], [7.89, 3.53, 8.44]], "Si": [[8.38, 4.19, 7.03], [5.14, 6.58, 8.82], [4.97, 0.84, 8.4]]}}, "density": {"method": "The volume that VASP's r²SCAN+rVV10 gave after the learned potential's quench.", "known_error": "It was 4% from the measured density (root mean square) in 45 oxide glasses and dense films.", "g_per_cm3": 3.0}, "thermal_conductivity": {"method": "Calculated by the harmonic theory of Allen and Feldman, in r²SCAN+rVV10 without spin, by our plane-wave PAW DFT code. That relaxed the cell's atoms again at its volume, to 0.003 eV/Å, and found its force constants by perturbation theory, at 500 eV and Γ. They were interpolated to 4×4×4 wavevectors, with the long-ranged forces of the Born charges. A mode's diffusivity sums its couplings to the others by the heat flux, and we gave that sum's delta function a Gaussian's standard deviation of 1.5 meV, which is four spacings of the lower half of the modes. The modes have Bose–Einstein statistics, and the structure is frozen at every temperature. Anharmonicity, the long free paths of sound waves, any electrons' heat and a film's interfaces are left out.", "known_error": "It usually reads low, and it failed its check on films. For about 55 bulk oxide glasses at room temperature, it gave a median 0.8 of the measured value, and 0.65 to 1.1 for eight in ten. About a quarter of those were measured as diffusivities, which we multiplied by our own heat capacities. For 19 oxide and nitride films the median was 0.8 too, but that range was 0.5 to 1.6, and it predicted the changes between one laboratory's films no better than assuming none. In–Zn and In–Ga–Zn oxides read 0.45 to 0.75, and no oxide of Hf or Zr could be checked. Other temperatures are nearly unchecked, and the cold values can be much lower still, as Si₃N₄'s was at 100 K.", "at_300_k_w_per_m_k": 1.38, "along_x_y_and_z_at_300_k_w_per_m_k": [1.38, 1.43, 1.34], "by_temperature_w_per_m_k": {"100 K": 0.585, "150 K": 0.891, "200 K": 1.11, "250 K": 1.27, "300 K": 1.38, "400 K": 1.53, "500 K": 1.61, "600 K": 1.66}}, "dielectric_response": {"method": "Perturbation theory in r²SCAN+rVV10 by our DFT code, on a shifted 2×2×2 mesh, with the ions' part from the harmonic modes at Γ. One soft mode can dominate that part in a cell.", "known_error": "These weren't themselves checked against measurements. In 356 oxide cells both constants were a median 2% above those of a method in VASP, whose static constant erred by about 25% against measured oxides. That one was 1.6 to 1.8 times too high for five of nine films with much La or Zr, and only 0.4 to 0.6 of the four highest measured constants, those of Nb₂O₅, SrTa₂O₆, LaLuO₃ and a bismuth borate.", "electronic_dielectric_constant": 2.75, "static_dielectric_constant": 11.3, "mean_born_charges_e": {"Al": 2.64, "Mg": 2.03, "O": -1.8, "Si": 2.97}}, "run_times": ["r²SCAN+rVV10 relaxation, perturbation theory with a field and Allen–Feldman sums in our DFT code (97 atoms): 322 s on 16 vCPUs (AMD EPYC)."]}